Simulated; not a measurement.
{"material": "amorphous TiO₂", "nominal_atomic_percent": {"O": 66.67, "Ti": 33.33}, "how_its_cells_were_made": "The learned potential PET-MAD-S 1.6 cooled 6 melts of about 99 atoms (starting temperature 2800 to 3200 K) at 62 to 70 K/ps, with its pressure corrected to DFT's, to 45% of their starting temperature, and then to 300 K in a few ps. VASP, in r²SCAN+rVV10 without spin, then relaxed each glass's atoms and volume at 0 K. Springs kept the hot anions from pairing. So fast a quench leaves more disorder than a real glass has, and the composition may really crystallise or unmix.", "cells": 6, "density": {"method": "The volume that VASP's r²SCAN+rVV10 gave after the learned potential's quench.", "known_error": "It was 4% from the measured density (root mean square) in 45 oxide glasses and dense films.", "g_per_cm3": 3.95}, "thermal_conductivity": {"method": "Calculated by the harmonic theory of Allen and Feldman, in r²SCAN+rVV10 without spin, by our plane-wave PAW DFT code. That relaxed each cell's atoms again at its volume, to 0.003 eV/Å, and found its force constants by perturbation theory, at 500 eV and Γ. They were interpolated to 4×4×4 wavevectors, with the long-ranged forces of the Born charges. A mode's diffusivity sums its couplings to the others by the heat flux, and we gave that sum's delta function a Gaussian's standard deviation of 1.2 to 1.3 meV, which is four spacings of the lower half of the modes. The modes have Bose–Einstein statistics, and the structure is frozen at every temperature. Anharmonicity, the long free paths of sound waves, any electrons' heat and a film's interfaces are left out.", "known_error": "It usually reads low, and it failed its check on films. For about 55 bulk oxide glasses at room temperature, it gave a median 0.8 of the measured value, and 0.65 to 1.1 for eight in ten. About a quarter of those were measured as diffusivities, which we multiplied by our own heat capacities. For 19 oxide and nitride films the median was 0.8 too, but that range was 0.5 to 1.6, and it predicted the changes between one laboratory's films no better than assuming none. In–Zn and In–Ga–Zn oxides read 0.45 to 0.75, and no oxide of Hf or Zr could be checked. Other temperatures are nearly unchecked, and the cold values can be much lower still, as Si₃N₄'s was at 100 K.", "numerical_tests": "In tests on three to fourteen oxide cells each, other k-points, a higher cutoff or HSE06 moved the value at 300 K by under 2%. Twice the atoms moved Al₂O₃'s by 2%, and SiO₂'s by −1 ± 8%. VASP's force constants, with our own sum, agreed within 3% in two cells.", "cautions": ["Some of these results are doubtful; see the notes after them."], "at_300_k_w_per_m_k": 1.24, "its_standard_error_over_the_cells": 0.02, "by_cell_at_300_k_w_per_m_k": {"1": 1.19, "2": 1.31, "3": 1.17, "4": 1.25, "5": 1.19, "6": 1.31}, "thermal_diffusivity_at_300_k_mm2_per_s": 0.46, "by_temperature_w_per_m_k": {"100 K": 0.537, "150 K": 0.803, "200 K": 0.997, "250 K": 1.14, "300 K": 1.24, "400 K": 1.36, "500 K": 1.43, "600 K": 1.47}, "notes_on_the_results": {"cautions": ["In cell 6, some interpolated modes away from Γ are imaginary, and are left out.", "In cell 6, halving or doubling the Gaussian changes the value at 100 K by 19%."]}}, "minimum_thermal_conductivity": {"method": "Cahill and Pohl's formula, for comparison, with the speeds of sound from Voigt's averages of VASP's r²SCAN+rVV10 elastic constants. For those a learned potential proposed how the ions follow a strain.", "known_error": "For about 75 oxides and nitrides, the value at 300 K was a median 1.0 times the measured one, and 0.7 to 1.6 for eight in ten. Such cells' Young's moduli average about a fifth under the measured ones, so the speeds are probably a tenth low.", "longitudinal_and_transverse_speeds_km_per_s": [6.55, 3.47], "at_300_k_w_per_m_k": 1.2, "at_high_temperature_w_per_m_k": 1.5}, "thermodynamics": {"method": "Our harmonic sums over the same r²SCAN+rVV10 modes of our DFT code, at constant volume.", "known_error": "They weren't checked against measurements. They leave out anharmonicity, expansion, the glass transition and the configurational entropy.", "heat_capacity_j_per_g_k": {"100 K": 0.236, "150 K": 0.391, "200 K": 0.516, "250 K": 0.611, "300 K": 0.68, "400 K": 0.77, "500 K": 0.822, "600 K": 0.853}, "vibrational_entropy_at_300_k_j_per_k_and_mole_of_atoms": 16.8, "zero_point_energy_mev_per_atom": 74.8}, "vibrations": {"method": "Our sums over the same harmonic r²SCAN+rVV10 modes and Allen–Feldman diffusivities of our DFT code, with the cells pooled. A participation ratio is 1 where all atoms share a mode's energy equally.", "known_error": "They weren't checked against measurements. In four cells of various glasses, VASP's wavenumbers agreed within about 5 cm⁻¹ (root mean square). So small a cell describes the lowest band poorly, and overstates a localised mode's participation ratio.", "columns": ["per cent of the modes", "their mean diffusivity in mm²/s", "per cent of the conductivity at 300 K", "their mean participation ratio at Γ", "per cent of the infrared intensity at Γ, by the Born charges of every cell"], "by_wavenumber_per_cm": {"0 to 50": [0.7, 1.855, 3.7, 0.29, 0.1], "50 to 100": [3.7, 0.771, 8.4, 0.35, 0.6], "100 to 150": [6.7, 0.582, 11.4, 0.42, 1.9], "150 to 200": [8.5, 0.527, 12.7, 0.44, 3.6], "200 to 250": [8.9, 0.505, 12.3, 0.47, 6.6], "250 to 300": [8.8, 0.478, 10.9, 0.47, 9.3], "300 to 350": [8.4, 0.445, 9.2, 0.49, 11.1], "350 to 400": [8.0, 0.4, 7.3, 0.48, 11.5], "400 to 450": [7.8, 0.357, 6.0, 0.46, 11.3], "450 to 500": [7.3, 0.338, 4.9, 0.45, 9.2], "500 to 550": [6.8, 0.322, 4.0, 0.43, 9.1], "550 to 600": [5.9, 0.305, 3.0, 0.38, 8.6], "600 to 650": [5.0, 0.264, 2.0, 0.34, 6.7], "650 to 700": [2.7, 0.225, 0.8, 0.28, 2.7], "700 to 750": [2.4, 0.316, 0.9, 0.31, 1.6], "750 to 800": [2.8, 0.355, 1.0, 0.3, 2.2], "800 to 850": [2.6, 0.364, 0.9, 0.24, 1.6], "850 to 900": [1.9, 0.322, 0.5, 0.16, 1.2], "900 to 950": [1.2, 0.286, 0.2, 0.09, 1.1], "950 to 1000": [0.1, 0.167, 0.0, 0.06, 0.0]}}, "dielectric_response": {"method": "Perturbation theory in r²SCAN+rVV10 by our DFT code, on a shifted 2×2×2 mesh, with the ions' part from the harmonic modes at Γ. One soft mode can dominate that part in a cell, so these are medians over every cell.", "known_error": "These weren't themselves checked against measurements. In 356 oxide cells both constants were a median 2% above those of a method in VASP, whose static constant erred by about 25% against measured oxides. That one was 1.6 to 1.8 times too high for five of nine films with much La or Zr, and only 0.4 to 0.6 of the four highest measured constants, those of Nb₂O₅, SrTa₂O₆, LaLuO₃ and a bismuth borate.", "electronic_dielectric_constant": 5.67, "static_dielectric_constant": 31.5, "mean_born_charges_e": {"O": -2.7, "Ti": 5.39}}, "run_times": ["r²SCAN+rVV10 relaxation, perturbation theory with a field and Allen–Feldman sums in our DFT code, 6 runs (99 atoms): 461 to 563 s each on 16 vCPUs (AMD EPYC)."]}